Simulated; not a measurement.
{"formula": "Au2HfIn", "space_group": "Fm-3m", "property": "optical response and colour of a metal", "method": {"name": "r²SCAN", "program": "dft", "known_error": "In our tests on 21 metals, its reflectance near 633 nm missed the measured one by 4 percentage points in the median, but by 19 to 28 in copper, TiN and AuAl₂, and in an earlier test by 38 in VN."}, "notes": ["The spectrum is that of independent particles, without local fields or spin–orbit coupling. The free electrons' damping isn't calculated, but taken as 0.1 eV. The transitions between bands are smeared by 0.1 eV, and their lifetimes, which would smooth peaks and dips, are left out.", "A reflectance is a flat surface's at normal incidence, and the colour is that of its mirror reflection in daylight. They and ε are means over polarisations. The film is free-standing and has that mean ε, and the sunlight is AM1.5G. The sphere is far smaller than the wavelength, and a value for a range is a mean over photon energy.", "r²SCAN puts the filled d bands of Au too high, so any transitions from them begin too low, in a true metal by some tenths of an eV.", "The lowest plasmon is taken as the first energy at which ε₁ rises through zero with an ε₂ under 2, or under 5 if that zero is sharp. The strongest peak of energy loss can lie far higher. Over 8 eV ε₁ often grazes zero, so the plasmon can be many eV wide, and another zero could have counted. Its energy hasn't been tested against measurement."], "values": {"unscreened_plasma_energy_of_free_electrons_eV": 5.73, "lowest_plasmon_eV": 12.74, "interband_onset_eV": null, "reflectance_percent": {"450 nm": 51, "550 nm": 60, "633 nm": 64, "650 nm": 65}, "permittivity_at_633_nm": {"ε1": -8.8, "ε2": 25}, "interband_ε2": {"0.5 eV": 13, "0.75 eV": 12, "1 eV": 18, "1.25 eV": 22, "1.5 eV": 41, "2 eV": 23, "3 eV": 13, "5 eV": 8.5}, "plasmonic_quality_−ε1/ε2_at_633_nm": 0.36, "colour_CIELAB": {"L*": 82, "a*": 1, "b*": 8, "C*": 8}, "sunlight_absorbed_by_an_opaque_piece_percent": 39, "daylight_through_a_10_nm_film_percent": 22, "absorption_of_a_small_sphere_in_water_um2_per_um3": {"400 to 700 nm": 16, "700 to 1350 nm": 4.2}, "mean_interband_ε2_from_800_to_2500_nm": 20}, "structure": {"cell": {"a": 6.736}, "sites": [["Au", "8c", 0.25, 0.25, 0.25], ["Hf", "4a", 0, 0, 0], ["In", "4b", 0.5, 0.5, 0.5]], "relaxed_in": "r²SCAN", "starting_structure": "a calculated one from the Materials Project"}, "ground_state": {"method": "r²SCAN", "program": "dft", "energy_above_hull_meV_per_atom": 66, "magnetic_order": "none"}, "notes_on_the_results": {"notes": ["The mean ε₁ first rises through zero at 1.01 eV, but with an ε₂ of 21 that is too damped to count as a plasmon. The lowest zero that is sharp, or has little loss, is the plasmon at 12.74 eV.", "Up to 8 eV, the mean ε₂ of the transitions between bands has local peaks of 43 at 1.6 eV and 7.4 at 6.6 eV. It is already over 1 at 0.3 eV, the lowest energy that is looked at, so no onset is given. A clear window, in which it stays under 1 just above the plasmon, is looked for only where the plasmon lies under 5 eV.", "The absorption of a small sphere of it in water has no strong, clear peak between 0.5 and 5 eV, but rises to 61 μm² per μm³ by 5 eV. The sphere's plasmon needs ε₁ near −3.5 and a small ε₂."]}, "run_times": {"this_property": ["r²SCAN single point with independent-particle optics (4 atoms, 9×9×9 k-mesh, 28 empty bands): 89 s on 4 vCPUs (AMD EPYC)."]}}